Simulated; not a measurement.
{"formula": "C6H8N4O6S2", "space_group": "C2/c", "property": "spin–orbit splittings at the band edges", "method": {"name": "r²SCAN with spin–orbit coupling", "program": "dft", "known_error": "In our tests on 11 semiconductors with no atom heavier than tellurium, r²SCAN's split-off energies were typically 5% under the measured ones (in Carrier and Wei, arXiv:cond-mat/0403409), while its gaps are usually too narrow, and its spin splittings have had only one test against measurement (Sakano et al., arXiv:1205.3005)."}, "notes": ["The bands, and so the gap, were made self-consistent with spin–orbit coupling, with no atom moved.", "The crystal has an inversion, which with time reversal keeps every level twofold, so no band's spins are split.", "Coordinates of k are in the reciprocal axes of the conventional cell.", "The remaining notes are on the crystal's structure and ground state.", "In a crystal of molecules, the gap in r²SCAN+rVV10 was typically 35 to 45% narrower than by G₀W₀ in our tests."], "structure": {"cell": {"a": 7.566, "b": 10.274, "c": 13.113, "beta": 98.82}, "sites": [["C", "8f", 0.0189, 0.062, 0.4782], ["C", "8f", 0.0185, 0.1855, 0.9862], ["C", "8f", 0.0997, 0.0833, 0.3909], ["H", "8f", 0.0309, 0.3736, 0.4506], ["H", "8f", 0.0798, 0.216, 0.9209], ["H", "8f", 0.1505, 0.0163, 0.3388], ["H", "8f", 0.1632, 0.2642, 0.323], ["O", "8f", 0.0508, 0.4631, 0.9058], ["O", "8f", 0.2059, 0.3278, 0.7939], ["O", "8f", 0.217, 0.4336, 0.2819], ["N", "8f", 0.0373, 0.2731, 0.4508], ["N", "8f", 0.108, 0.2113, 0.3767], ["S", "8f", 0.1184, 0.4512, 0.8072]], "relaxed_in": "r²SCAN+rVV10", "starting_structure": "a measured one from the Crystallography Open Database"}, "values": {"r²SCAN_gap_without_the_coupling_eV": 3.98, "r²SCAN_gap_with_the_coupling_eV": 3.98, "valence_top_at": "zone-boundary point k = (0.5, 0.5, 0)", "conduction_bottom_at": "Γ", "valence_spin_splitting_meV": 0, "valence_spin_splitting_coefficient_α_eV_Å": 0, "conduction_spin_splitting_meV": 0, "conduction_spin_splitting_coefficient_α_eV_Å": 0}, "ground_state": {"method": "r²SCAN+rVV10", "program": "dft", "energy_above_hull_meV_per_atom": 217, "magnetic_order": "none"}, "notes_on_the_results": {"notes": ["Without the coupling, neither edge is a threefold level that lies clear of the other bands, so no split-off energy is given."]}, "run_times": {"this_property": ["r²SCAN single point (52 atoms, 18 k-points): 20 s on 4 vCPUs (Intel Xeon).", "r²SCAN single point (52 atoms, 96 k-points): 13 s on 16 vCPUs (AMD EPYC).", "r²SCAN single point with band energies, 2 runs (52 atoms, 18 k-points): 19 s (bands at 49 k-points) and 25 s (bands at 44 k-points) on 16 vCPUs.", "r²SCAN+SOC single point with band energies (52 atoms, 18 k-points, with a search for the band edges over many further k-points): 18 s on 16 vCPUs (AMD EPYC).", "Together these used 21 vCPU-minutes."]}}